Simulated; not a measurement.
{"formula": "Rb2VIBr5", "space_group": "Imm2", "property": "orbital make-up of the electronic states", "method": {"name": "r²SCAN+U+rVV10 (U = 1 eV on V), with Löwdin's projections of the states", "program": "our DFT code", "known_error": "In our tests on eleven compounds of Cr to Ni, VASP's U, which acts on other orbitals than our DFT code's, gave the d states 1 to 9 points more of the valence edge, in one made the lowest empty state another band's, and moved the d states' centre up by up to 0.4 eV and the anion's p down by up to 0.6 in the five where those were compared, while another choice of orbitals often changes a share by 10 to 60% of itself."}, "notes": ["Our DFT code projects the states on free atoms' orbitals, made orthogonal by Löwdin's method, and our own script averages over energy, so counts and shares are approximate.", "A shell's centre is the mean energy of the middle 80% of its filled states, over all its element's atoms, and its marks are the means around their 10% and 90% points. Its count includes its share of the bonds, so a formally empty shell has one too.", "Energies are from the valence-band top, and states are counted down to −17 eV. A shell may have gaps between its marks, so its centre is a mean and needn't be a level. Weight in a distant band can pull a mark far out, and the centre too.", "The U lowers the filled states of the shell that it acts on and raises the empty ones, so these figures depend on its size.", "The shares of the highest filled and the lowest empty state are means over any states that are degenerate with them. Those within 0.3 eV can differ, since a flatter band nearby can outweigh that state.", "The rest of the states lies in shells that aren't named, such as most elements' outer s, or in no orbital, as between the atoms. Most metals' empty p shells aren't projected on, so their neighbours' counts and shares take in part of that weight.", "These states are calculated without spin–orbit coupling, which would split Br 4p, I 5p and Rb 4p, and could mix or swap the make-up of the band edges.", "The remaining notes are on the crystal's structure and ground state.", "The ground state's two gaps alone don't show whether spin–orbit coupling has inverted the bands.", "In our tests on five chlorides and bromides, the gap in r²SCAN with a U was up to 1.5 eV too narrow.", "With spin–orbit coupling a gap in r²SCAN+U+rVV10 is usually too narrow, unless the bands are inverted, so it needn't be nearer the real one than the gap without.", "r²SCAN+U+rVV10 can choose the wrong magnetic order, or give one to a crystal that really has none.", "A U can give moments to a compound with one d electron that really has none, as it does the metal SrVO₃, and VO₂, whose ions really pair.", "With a U, an order of the d orbitals can distort a crystal far more than it really does."], "caution": "The crystal's structure or ground state is in some doubt; see the notes after the results.", "values": {"filled_shells": {"Rb 4p": {"electrons_per_atom": 6.0, "centre_eV": -9.84, "lower_mark_eV": -9.9, "upper_mark_eV": -9.8}, "V 3d": {"electrons_per_atom": 3.4, "centre_eV": -2.68, "lower_mark_eV": -4.6, "upper_mark_eV": -0.8}, "I 5p": {"electrons_per_atom": 5.4, "centre_eV": -1.29, "lower_mark_eV": -3.1, "upper_mark_eV": -0.3}, "Br 4p": {"electrons_per_atom": 5.4, "centre_eV": -2.08, "lower_mark_eV": -3.5, "upper_mark_eV": -0.7}}, "shares_within_0.3_eV_of_the_valence_band_top_percent": {"I 5p": 55, "Br 4p": 42, "V 3d": 1, "the rest": 1}, "shares_within_0.3_eV_of_the_conduction_band_bottom_percent": {"V 3d": 76, "Br 4p": 20, "I 5p": 3, "the rest": 2}, "shares_of_the_highest_filled_state_percent": {"I 5p": 57, "Br 4p": 43}, "shares_of_the_lowest_empty_state_percent": {"V 3d": 79, "Br 4p": 15, "I 5p": 3, "the rest": 4}, "other_spins_edge_below_the_valence_band_top_eV": 0.02, "other_spins_edge_above_the_conduction_band_bottom_eV": 1.0, "top_and_bottom_have_opposite_spins": false}, "structure": {"cell": {"a": 7.35, "b": 7.384, "c": 10.728}, "sites": [["Rb", "2a", 0, 0, 0], ["Rb", "2a", 0, 0, 0.4983], ["V", "2b", 0, 0.5, 0.2453], ["I", "2b", 0, 0.5, 0.5014], ["Br", "2b", 0, 0.5, 0.0113], ["Br", "8e", 0.2371, 0.2623, 0.2497]], "relaxed_in": "r²SCAN+U+rVV10 (U = 1 eV on V)", "starting_structure": "a calculated one from the Alexandria database"}, "ground_state": {"method": "r²SCAN+U+rVV10", "program": "our DFT code", "energy_above_hull_meV_per_atom": 69, "magnetic_order": "ferromagnetic", "kind_of_order_is_decided_in_this_method": false}, "notes_on_the_results": {"notes": ["The highest energy at which Rb 4p holds most of the states is −9.67 eV, and the next band begins 5.05 eV above that.", "The remaining notes are on the crystal's structure and ground state.", "The crystal's structure is within 0.1 Å of space group I4mm.", "The crystal's relaxation began in space group I4mm with 9 atoms in the primitive cell, and didn't keep that symmetry.", "The magnetic order is undecided, since the lowest states are too close to rank with confidence. The spins lie 7.3 Å or more apart and hardly couple, so they would be paramagnetic at all but the lowest temperatures.", "The gap depends on the order: in r²SCAN+U+rVV10 and on the same k-points, another state, with opposed spins and no net moment, has a gap that is 0.14 eV wider.", "The electrons with a U may settle in several states, and this is the lowest that a search found in this cell."]}, "run_times": {"this_property": ["Our DFT code, r²SCAN+U+rVV10 single point with density of states (9 atoms, 6×6×6 k-mesh, 11×11×11 k-mesh for the density of states, spin-polarised): 1.7 min on 16 vCPUs (AMD EPYC)."]}}